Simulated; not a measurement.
{"formula": "LaGa2Br5", "space_group": "C2/c", "property": "refractive index and optical absorption", "method": {"name": "r²SCAN+rVV10 by independent particles, moved to HSE06's gap, without excitons, local fields, phonons or spin–orbit coupling", "program": "dft", "known_error": "In our tests on 54 crystals with direct gaps over 1.2 eV, it missed the refractive index measured below the gap by 3% on average, while Abbe numbers were about a quarter too high, and absorption near the edge was often only half the measured."}, "notes": ["r²SCAN+rVV10 misplaces the f levels of La, so the transitions from or to them are unreliable.", "The onsets share the error of HSE06's gap. In our tests on 31 oxides and halides of Zn, Cd, Ga, In, Ge, Sn or Sb, HSE06's gap was nearly always narrower than the measured one, by 0.55 eV on average.", "The remaining notes are on the crystal's structure and ground state.", "The gap of a halide in r²SCAN+rVV10 is typically 25 to 35% too narrow, by our tests."], "caution": "The crystal's structure or ground state is in some doubt; see the notes after the results.", "structure": {"cell": {"a": 13.57, "b": 7.636, "c": 11.377, "beta": 113.23}, "sites": [["La", "4a", 0, 0, 0], ["Ga", "8f", 0.1038, 0.4908, 0.2149], ["Br", "4e", 0, 0.8857, 0.25], ["Br", "8f", 0.1132, 0.3253, 0.5003], ["Br", "8f", 0.1975, 0.1955, 0.1385]], "relaxed_in": "r²SCAN+rVV10", "starting_structure": "a calculated one from the Alexandria database"}, "values": {"refractive_index_at_long_wavelengths": 2.11, "electronic_permittivity": 4.45, "refractive_index_at_589_nm": 2.22, "refractive_index_at_589_nm_by_polarisation": {"at 36° from c": 2.17, "along b": 2.2, "at 13° from a": 2.29}, "birefringence_at_long_wavelengths": 0.068, "birefringence_at_589_nm": 0.118, "abbe_number": 12, "onset_of_direct_absorption_at_1_per_μm_eV": 3.16, "onset_above_band_gap_eV": 0.01, "onset_of_direct_absorption_at_10_per_μm_eV": 3.61, "direct_absorption_at_589_nm_per_μm": 0, "efficiency_of_an_ideal_solar_cell_0.5_μm_thick_by_direct_absorption_percent": 3.0}, "ground_state": {"method": "r²SCAN+rVV10", "program": "dft", "energy_above_hull_meV_per_atom": 139, "magnetic_order": "none"}, "notes_on_the_results": {"notes": ["Every transition is moved up by 0.57 eV, which makes the least direct gap 3.16 eV, as in HSE06. That is also its band gap, to within 0.02 eV.", "The transition across r²SCAN+rVV10's least direct gap, at Γ, is allowed: its Kane energy 2|p|²/m is 1.40 eV, as a mean over polarisations.", "Some polarisation reaches 1 per μm at 3.16 eV, and at 3.52 eV all of them do, a spread of 0.36 eV. The first polarisation lies at 15° from a and the last at 39° from c, 89° apart.", "Up to 10 eV, the mean ε₂, smoothed by 0.1 eV, has peaks of 4.5 at 4.6 eV, 7.1 at 5.9 eV and 4.4 at 8.4 eV.", "Sunlight (AM1.5G) offers 1.2 mA/cm² above the band gap of 3.15 eV, of which a film 500 nm thick on a mirror, with no reflection at its front, absorbs 1.1. With only the radiative loss of a perfect absorber with that gap, a film's efficiency would be 3.0%.", "The remaining notes are on the crystal's structure and ground state.", "The crystal's relaxation moved far from the starting structure."]}, "run_times": {"this_property": ["HSE06 single point with band energies (16 atoms, 18 k-points, bands at 5 k-points): 15 s on 16 vCPUs (AMD EPYC).", "r²SCAN+rVV10 single point with independent-particle optics (16 atoms, 30 k-points, 189 bands, k·p interpolation between the k-points): 2.4 min on 4 vCPUs (Intel Xeon).", "r²SCAN+rVV10 single point with independent-particle optics (16 atoms, 30 k-points, 1 k-point for the optics, 62 empty bands): 67 s on 4 vCPUs (Intel Xeon).", "Together these used 18 vCPU-minutes."]}}